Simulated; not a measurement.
{"formula": "K2CrF8", "space_group": "C2/m", "property": "relaxed structure and formation energy", "method": {"name": "r²SCAN", "program": "dft", "known_error": "On oxides and halides in our tests, it missed measured formation enthalpies by 0.07 eV per atom and volumes by 1% on average. Its competing phases and elements may have used any of our builds. Put on one zero, their energies agreed within 0.13 meV per atom in nine of ten, but about one magnetic run in fifty ended in another state."}, "notes": ["A learned potential took the relaxation's first steps, and DFT finished it. No distortion of lower symmetry was looked for, except any that an order of spins or orbitals brings, so the crystal may be unstable against one.", "The hull is built from a list of measured and predicted phases of these elements, in the same method. Most of those were relaxed by a learned potential and then loosely by DFT, which in a few left the potential's cell as it was.", "In our tests the cohesive energies of 22 transition metals missed by 0.4 eV per atom on average, and a compound carries its elements' errors in proportion.", "A label such as F1 counts that element's sites, in the structure's order.", "The formation energy is relative to bcc K, antiferromagnetic bcc Cr and F₂ molecules.", "Our list of phases has no other structure of this formula, so none was compared.", "r²SCAN can choose the wrong magnetic order, or give one to a crystal that really has none."], "caution": "Some of these results are doubtful; see the notes after them.", "values": {"formation_energy_eV_per_atom": -2.487, "energy_above_hull_meV_per_atom": 32, "cohesive_energy_eV_per_atom": 3.6, "band_gap_eV": 0.66, "gap_is_direct": true, "least_direct_gap_eV": 0.66, "density_g_per_cm3": 2.5, "volume_Å3_per_atom": 17.07, "magnetic_order": "ferrimagnetic", "kind_of_order_is_decided_in_this_method": false, "net_moment_μB_per_formula_unit": 0.0, "dimensions_of_bonding": 3, "is_polar": false, "nearest_neighbours_Å": {"Cr–F": 1.73, "F–F": 1.98, "K–F": 2.59}, "neighbours": {"K": "8 F at 2.59 to 2.79 Å", "Cr": "6 F (2 at 1.73 and 4 at 1.79 Å) [CrF₆ octahedron]", "F1": "1 Cr at 1.73 Å and 1 K at 2.73 Å", "F2": "1 F at 1.98 Å and 3 K (1 at 2.59, 1 at 2.62 and 1 at 2.68 Å)", "F3": "1 Cr at 1.79 Å and 2 K at 2.72 and 2.79 Å"}, "shortest_distances_of_other_pairs_Å": {"K–K": 3.68, "K–Cr": 3.76}, "lowest_mixture_of_other_formulas": [{"formula": "KCrF6", "space_group": "R-3", "share_of_atoms": 0.727, "formation_energy_eV_per_atom": -2.696, "structure_is_from": "the Materials Project"}, {"formula": "KF2", "space_group": "I4/mmm", "share_of_atoms": 0.273, "formation_energy_eV_per_atom": -2.048, "structure_is_from": "our own calculations"}], "energy_above_that_mixture_meV_per_atom": 32}, "structure": {"cell": {"a": 10.805, "b": 7.804, "c": 4.895, "beta": 114.52}, "sites": [["K", "4i", 0.3282, 0, 0.6937], ["Cr", "2a", 0, 0, 0], ["F", "4i", 0.0974, 0, 0.7942], ["F", "4i", 0.4275, 0, 0.2936], ["F", "8j", 0.1089, 0.1608, 0.2397]], "relaxed_in": "r²SCAN", "before_relaxation": {"source": "a calculated one from the Alexandria database", "space_group": "C2/m", "cell": {"a": 10.982, "b": 7.981, "c": 4.999, "beta": 114.4}, "sites": [["K", "4i", 0.3303, 0, 0.6934], ["Cr", "2a", 0, 0, 0], ["F", "4i", 0.0997, 0, 0.7982], ["F", "4i", 0.4266, 0, 0.2933], ["F", "8j", 0.1083, 0.16, 0.2396]]}}, "notes_on_the_results": {"notes": ["The lowest orders that were compared lie within 1 meV per magnetic atom of each other, so in this method the crystal would order only below about 10 K, if at all, unless other pairs of spins couple more strongly.", "The relaxed crystal is itself among the listed phases, one from Alexandria.", "The magnetic order is undecided, since the lowest states are too close to rank with confidence.", "The band gap is direct, at the zone-boundary point k = (0.5, 0.5, −0.5). Both edges of the gap belong to the spin of the positive moments. The valence bands are as high at a point near k = (0, 0.52, 0.5), to within 0.01 eV. The conduction bands are as low at the zone-boundary point k = (0.5, 0.5, 0), to within 0.01 eV. Here k is in the reciprocal axes of the conventional cell.", "Without a U, the gap in r²SCAN of a compound with moments on an open d shell can be several times too narrow."]}, "run_times": {"relaxation_and_ground_state": ["The learned potential PET-OMat, first guess at the structure, which DFT may not use (11 atoms): 12 s on 4 vCPUs (AMD EPYC).", "r²SCAN single point, 5 runs (11 atoms): from 16 s (96 k-points, light settings) to 34 s (126 k-points, spin-polarised, light settings) on 4 vCPUs (Intel Xeon), summing to 2.4 min.", "r²SCAN single point, 10 runs (spin-polarised): from 8 s (22 atoms, 63 k-points, light settings) to 51 s (44 atoms, 24 k-points, light settings) on 16 vCPUs, summing to 4.1 min.", "r²SCAN relaxation (11 atoms, 96 k-points, spin-polarised, 6 steps): 14 s on 16 vCPUs (Intel Xeon).", "r²SCAN single point, 46 runs (spin-polarised): from 16 s (22 atoms, 16 k-points, light settings) to 5.3 min (22 atoms, 112 k-points) on 4 vCPUs (Intel Xeon), summing to 52 min.", "r²SCAN relaxation (11 atoms, 96 k-points, spin-polarised, 3 steps): 80 s on 4 vCPUs (Intel Xeon).", "r²SCAN single point with band energies, 2 runs (11 atoms, 224 k-points, spin-polarised): 93 s (bands at 56 k-points) and 2.3 min (bands at 224 k-points) on 4 vCPUs (Intel Xeon).", "Together these used 5.2 vCPU-hours."]}}